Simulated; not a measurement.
{"formula": "Y2Cu2O5", "space_group": "Pna2_1", "property": "relaxed structure and formation energy", "method": {"name": "r²SCAN", "program": "dft", "known_error": "On oxides and halides in our tests, it missed measured formation enthalpies by 0.07 eV per atom and volumes by 1% on average. Its competing phases and elements may have used one too. Put on one zero, their energies agreed within 0.13 meV per atom in nine of ten, but about one magnetic run in fifty ended in another state."}, "notes": ["The hull is built from a list of measured and predicted phases of these elements, in the same method. Most of those were relaxed by a learned potential and then loosely by DFT, which in a few left the potential's cell as it was.", "In our tests the cohesive energies of 22 transition metals missed by 0.4 eV per atom on average, and a compound carries its elements' errors in proportion.", "A label such as Y1 counts that element's sites, in the structure's order.", "The formation energy is relative to hcp Y (ferromagnetic in r²SCAN, unlike the real metal; the moments lower that metal by about 40 meV per Y atom), fcc Cu and O₂ molecules.", "r²SCAN can choose the wrong magnetic order, or give one to a crystal that really has none."], "caution": "Some of these results are doubtful; see the notes after them.", "values": {"formation_energy_eV_per_atom": -2.462, "energy_above_hull_meV_per_atom": 31, "cohesive_energy_eV_per_atom": 5.82, "band_gap_eV": 1.45, "gap_is_direct": true, "least_direct_gap_eV": 1.45, "density_g_per_cm3": 5.42, "volume_Å3_per_atom": 13.1, "magnetic_order": "antiferromagnetic", "kind_of_order_is_decided_in_this_method": true, "net_moment_μB_per_formula_unit": 0.0, "dimensions_of_bonding": 3, "is_polar": true, "nearest_neighbours_Å": {"Cu–O": 1.92, "Y–O": 2.22}, "neighbours": {"Y1 and Y2": "6 O at 2.22 to 2.31 Å [YO₆ octahedron, angles 74 to 108°]", "Cu1 and Cu2": "4 O at 1.92 to 1.99 Å [CuO₄, with angles of 87 to 164°]", "O1 and O4": "1 Cu at 1.97 Å and 3 Y at 2.22 to 2.31 Å", "O2, O3 and O5": "2 Cu at 1.92 to 1.99 Å (93 to 112° apart) and 2 Y at 2.27 to 2.31 Å"}, "shortest_distances_of_other_pairs_Å": {"Cu–Cu": 2.84, "Y–Cu": 3.15, "Y–Y": 3.51}, "lowest_mixture_of_other_formulas": [{"formula": "Y2O3", "space_group": "Ia-3", "share_of_atoms": 0.556, "formation_energy_eV_per_atom": -3.871, "structure_is_from": "the Materials Project"}, {"formula": "CuO", "space_group": "C2/c", "share_of_atoms": 0.444, "formation_energy_eV_per_atom": -0.771, "structure_is_from": "the Materials Project"}], "energy_above_that_mixture_meV_per_atom": 31}, "measured": ["Measured at an unlisted temperature: a = 10.805 Å, b = 3.495 Å and c = 12.460 Å (Aride et al., Solid State Communications 72, 459, 1989; COD 1539599). The relaxed volume is 0.2% larger. In the measured cell, the relaxed fractional coordinates put every atom within 0.21 Å of its measured place. One Cu atom's 4 nearest O in the measured crystal lie at a mean of 2.02 Å, and in the relaxed one the same atoms lie at a mean of 1.96 Å. Either the calculation or the measurement may be at fault, since published coordinates are often much less sure than the cell.", "The measured enthalpy of formation is −2.545 eV per atom, at 298 K, by solution calorimetry, taken here to be of the form with space group Pna2_1 (Matskevich et al., arXiv:1401.7422, 2014).", "A measured enthalpy of formation is usually for about 298 K, and from the elements in their standard states. It includes zero-point motion and the heat that the compound and its elements take up from 0 K, which a calculated formation energy leaves out.", "Measured: formation enthalpy -2210 kJ/mol (powder, 298.15 K).", "Measured: formation enthalpy -2210 kJ/mol, or -2.545 eV/atom (powder, 298.15 K).", "Measured: volume 13.05 Å³/atom (diffraction)."], "structure": {"cell": {"a": 10.804, "b": 3.506, "c": 12.451}, "sites": [["Y", "4a", 0.0429, 0.2203, 0], ["Y", "4a", 0.2074, 0.2194, 0.3281], ["Cu", "4a", 0.0116, 0.34, 0.7161], ["Cu", "4a", 0.2378, 0.1556, 0.6125], ["O", "4a", 0.075, 0.7264, 0.3545], ["O", "4a", 0.0725, 0.2775, 0.5666], ["O", "4a", 0.1248, 0.3467, 0.1641], ["O", "4a", 0.1754, 0.7234, 0.9743], ["O", "4a", 0.1768, 0.2164, 0.7625]], "relaxed_in": "r²SCAN", "before_relaxation": {"source": "a measured one from the Crystallography Open Database", "space_group": "Pna2_1", "cell": {"a": 10.805, "b": 3.495, "c": 12.46}, "sites": [["Y", "4a", 0.0383, 0.2411, 0], ["Y", "4a", 0.2014, 0.2143, 0.3309], ["Cu", "4a", 0.0033, 0.3186, 0.7199], ["Cu", "4a", 0.2334, 0.1503, 0.6211], ["O", "4a", 0.0701, 0.7349, 0.361], ["O", "4a", 0.0843, 0.2856, 0.5648], ["O", "4a", 0.1235, 0.297, 0.1592], ["O", "4a", 0.1671, 0.7029, 0.9847], ["O", "4a", 0.1755, 0.235, 0.7653]]}}, "notes_on_the_results": {"notes": ["DFT reaches this structure both by itself and after a learned potential has taken the relaxation's first steps. No distortion of lower symmetry was looked for, except any that an order of spins or orbitals brings, so the crystal may be unstable against one.", "Through its 6 O, each Y shares edges with 2 Y and 2 Cu, and corners with 5 Y (Y–O–Y 115 to 157°) and 5 Cu. Through its 4 O, each Cu shares edges with 2 Y and 1 Cu, and corners with 5 Y and 1 Cu (Cu–O–Cu 112°).", "Another structure of this formula, a measured one (COD 1528509) in space group Pnma, lies 17 meV per atom above the crystal.", "The relaxed crystal is itself among the listed phases, one from the Materials Project, and the Materials Project or the COD lists a sample in its space group.", "The band gap is direct, at a point near k = (0.33, 0, 0.5). The valence bands are as high at the zone-boundary point k = (0, 0, 0.5), to within 0.01 eV. The conduction bands are as low at a point near k = (0.36, 0, 0.17), to within 0.01 eV. Here k is in the reciprocal axes of the conventional cell.", "Without a U, the gap in r²SCAN of a compound with moments on an open d shell can be several times too narrow."]}, "run_times": {"relaxation_and_ground_state": ["The learned potential PET-MAD, first guess at the structure, which DFT may not use (36 atoms): 10 s on 4 vCPUs (Intel Xeon).", "r²SCAN single point, 54 runs (spin-polarised): from 15 s (36 atoms, 24 k-points, light settings) to 64 s (36 atoms, 108 k-points) on 16 vCPUs (AMD EPYC), summing to 23 min.", "r²SCAN single point (36 atoms, 24 k-points, light settings): 34 s on 4 vCPUs (AMD EPYC).", "r²SCAN relaxation, 2 runs (36 atoms, 24 k-points, spin-polarised): 40 s (5 steps) and 40 s (6 steps) on 16 vCPUs (AMD EPYC).", "r²SCAN single point with band energies, 3 runs (36 atoms, 108 k-points, spin-polarised): from 86 s (bands at 10 k-points) to 1.7 min (bands at 62 k-points) on 16 vCPUs (AMD EPYC), summing to 4.8 min.", "Together these used 7.9 vCPU-hours."]}}